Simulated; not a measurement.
{"formula": "RbNa2AsO4", "space_group": "I-42m", "property": "Bader charges", "method": {"name": "r²SCAN, with Bader's analysis of the density", "program": "our DFT code", "known_error": "In our tests on over 100 crystals, our DFT code's and VASP's mean charges of an element differed by 0.01 e in the median, and by about 0.3 e at most, in perchlorates, where our DFT code's match a calculation with all the electrons."}, "notes": ["A Bader charge is not an oxidation state: in a salt it's usually smaller, and in an alloy it also counts how the atoms share the space.", "Our own script averages the atoms' charges, and gives any maximum of the density on a bond between two like atoms of a non-metal or metalloid to those atoms.", "The remaining notes are on the crystal's structure and ground state.", "The gap in r²SCAN is typically 20 to 30% too narrow, by our tests."], "values": {"mean_charges_e": {"Rb": 0.85, "Na": 0.88, "As": 2.76, "O": -1.34}, "mean_basin_volumes_Å3": {"Rb": 24.7, "Na": 9.2, "As": 8.1, "O": 18.4}}, "structure": {"cell": {"a": 5.785, "c": 7.456}, "sites": [["Rb", "2a", 0, 0, 0], ["Na", "4d", 0, 0.5, 0.25], ["As", "2b", 0, 0, 0.5], ["O", "8i", 0.1705, 0.1705, 0.3698]], "relaxed_in": "r²SCAN", "starting_structure": "a calculated one, made by putting other elements into a structure from the Materials Project or the Crystallography Open Database and relaxing it with the learned potential PET-OMat"}, "ground_state": {"method": "r²SCAN", "program": "our DFT code", "energy_above_hull_meV_per_atom": 1, "magnetic_order": "none"}, "run_times": {"this_property": ["Our DFT code, r²SCAN single point with Bader charges (8 atoms, 7×7×7 k-mesh): 13 s on 4 vCPUs (Intel Xeon)."]}}